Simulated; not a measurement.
{"formula": "CePd2As2", "space_group": "I4/mmm", "property": "surface energy and work function", "of": {"face": "(1 0 1)", "terminations": ["Ce, with Pd at 0.99 Å beneath it as cut", "Pd, with As at 0.52 Å beneath it as cut"]}, "method": {"name": "r²SCAN on a slab", "program": "dft", "known_error": "In our r²SCAN tests on four faces of Fe and Ni, work functions were 0.25 to 1.0 eV too low, and Fe's mean surface energy matched measurement; other magnets' are untested."}, "notes": ["The slab was started in the crystal's magnetic order, and no other was tried at the face.", "Its f electrons can settle in other orbitals than the crystal's, which isn't checked directly. In our tests that moved a metal's surface energy by about 0.1 J/m², and made an oxide's far too high.", "The surface stress is rough: in our test on one face of a metal, it went from 0.8 to 1.9 N/m with the mesh and the thickness.", "The moments are sizes, for each element's outermost atoms, however deep those lie. Each is within a sphere whose radius is about 0.4 of its atom's shortest bond, so a change in that bond at the face changes the value by that alone.", "The cut breaks 16.5 Ce–As (3.27 Å), 16.5 Ce–Pd (3.39 Å), 8.2 Pd–As (2.54 Å) and 8.2 Pd–Pd (3.02 Å) bonds per nm², for the two new faces together.", "The slab's two sides differ, so its energy and stress are their means, and any pair of numbers is in the order of the terminations.", "The slab is bare and stoichiometric. A learned potential (PET-OMat) chose its cut and starting positions, from which r²SCAN relaxed it, with its middle held. A reconstruction may have been missed, and no other thickness was tried.", "The remaining notes are on the crystal's structure and ground state.", "A real form can lie above another if it is made at high pressure or temperature. DFT can also misrank two forms, as r²SCAN puts rutile above anatase, and hcp Co above bcc.", "r²SCAN leaves the 4f electron of trivalent Ce at the Fermi level, which can make an insulator a metal. A partly filled 4f shell has several states in r²SCAN, and a calculation can end in one that is up to 0.1 eV per atom above the lowest.", "r²SCAN can give a metal moments that are too large, or that the real one lacks, and can choose the wrong order."], "caution": "Some of these results are doubtful; see the notes after them.", "values": {"mean_surface_energy_J_per_m2": 0.97, "work_function_eV": [3.16, 4.73], "mean_tensile_surface_stress_averaged_over_directions_N_per_m": 1.5, "outer_atoms_move_out_from_slab_middle_A": [{"Ce": -0.43}, {"Pd": -0.48}], "moment_within_spheres_of_topmost_atoms_μB": [{"Ce": 1.02}, {"Ce": 0.93}], "their_moment_within_spheres_in_the_crystal_μB": [{"Ce": 0.94}, {"Ce": 0.94}]}, "structure": {"cell": {"a": 4.273, "c": 10.521}, "sites": [["Ce", "2a", 0, 0, 0], ["Pd", "4d", 0, 0.5, 0.25], ["As", "4e", 0, 0, 0.3812]], "relaxed_in": "r²SCAN", "starting_structure": "a calculated one from the Materials Project", "slab": {"atoms": 15, "thickness_A": 11.9, "surface_cell": {"a": 4.27, "b": 6.07, "gamma": 110.6}}}, "ground_state": {"method": "r²SCAN", "program": "dft", "energy_above_hull_meV_per_atom": 28, "magnetic_order": "ferromagnetic", "kind_of_order_is_decided_in_this_method": false}, "notes_on_the_results": {"notes": ["Those differ slightly, which adds to the error of any difference between the runs, and can by itself fail a check.", "Relaxing moves As atoms by up to 1.5 Å, so the values are of a face that has rearranged, and may no longer end as it was cut.", "Another cut of this face gives 1.03 J/m².", "The remaining notes are on the crystal's structure and ground state.", "Another structure of this formula, one built by analogy with a form of CeNi₂As₂, in space group P4/nmm, lies 24 meV per atom below the crystal.", "The magnetic order is undecided, since the lowest states are too close to rank with confidence.", "The magnetic order is in doubt, since the runs that ranked the orders may have filled the orbitals differently."]}, "run_times": {"this_property": ["The learned potential PET-OMat, first guess at the structure, which DFT may not use (5 atoms): 7 s on 4 vCPUs (AMD EPYC).", "The learned potential PET-OMat, screening and relaxations of candidate slabs, 3 runs (at most 96 atoms): from 30 s (1 face) to 3.4 min (13 faces) on 16 vCPUs (AMD EPYC), summing to 4.9 min.", "r²SCAN relaxation in a fixed cell, 2 runs (20 atoms, spin-polarised, cell with vacuum): 99 s (36 k-points, 5 steps) and 4.3 min (45 k-points, 6 steps) on 16 vCPUs (Intel Xeon).", "r²SCAN single point, 3 runs (spin-polarised): from 89 s (20 atoms, 81 k-points, cell with vacuum) to 6.5 min (5 atoms, 2,184 k-points) on 16 vCPUs (Intel Xeon), summing to 11 min.", "r²SCAN relaxation in a fixed cell, 3 runs (spin-polarised, cell with vacuum): from 7.3 min (20 atoms, 36 k-points, 5 steps) to 32 min (15 atoms, 81 k-points, 6 steps) on 16 vCPUs (Intel Xeon), summing to 56 min.", "r²SCAN single point (20 atoms, 81 k-points, spin-polarised, cell with vacuum): 3.2 min on 16 vCPUs (Intel Xeon).", "r²SCAN single point, 4 runs (spin-polarised): from 14 min (15 atoms, 169 k-points, cell with vacuum) to 23 min (10 atoms, 1,053 k-points) on 32 vCPUs (Intel Xeon), summing to 69 min.", "r²SCAN single point, with its SCF unconverged, 3 runs (spin-polarised): from 8.8 min (5 atoms, 2,873 k-points) to 13 min (15 atoms, 169 k-points, cell with vacuum) on 16 vCPUs (Intel Xeon), summing to 32 min.", "Together these used 67 vCPU-hours.", "These runs were for 5 cuts of its faces together."]}}